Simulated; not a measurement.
{"formula": "Ce3CCl5", "space_group": "C2/c", "property": "a calculation that gave no result", "of": {"calculation": "the electrons' response", "settings": {"functional": "hse06"}}, "method": {"name": "the electrons' response in HSE06, for the crystal as relaxed in r²SCAN+U (U = 1 eV on Ce)", "program": "dft"}, "notes": ["The remaining notes are on the crystal's structure and ground state.", "In our tests on UO₂, CeO₂ and CeF₃, the gap in r²SCAN+U was about 1 to 3 eV too narrow (against the measured gaps in Chen and Kaltsoyannis, J. Phys. Chem. C 126, 11426, 2022; Lukens et al., Chemical Science, 2023; and Itoh et al., Journal of Luminescence, 2009).", "r²SCAN+U can choose the wrong magnetic order, or give one to a crystal that really has none."], "caution": "The crystal's structure or ground state is in some doubt; see the notes after the results.", "structure": {"cell": {"a": 14.031, "b": 8.739, "c": 15.887, "beta": 97.55}, "sites": [["Ce", "8f", 0.1274, 0.0864, 0.437], ["Ce", "8f", 0.1423, 0.3555, 0.9538], ["Ce", "8f", 0.2178, 0.3727, 0.2026], ["C", "8f", 0.2293, 0.1187, 0.9292], ["Cl", "8f", 0.0182, 0.137, 0.5814], ["Cl", "8f", 0.0246, 0.3737, 0.0987], ["Cl", "8f", 0.1268, 0.0897, 0.2562], ["Cl", "8f", 0.1325, 0.3528, 0.7645], ["Cl", "8f", 0.2391, 0.3601, 0.4051]], "relaxed_in": "r²SCAN+U (U = 1 eV on Ce)", "starting_structure": "a calculated one from the Materials Project"}, "ground_state": {"method": "r²SCAN+U", "program": "dft", "energy_above_hull_meV_per_atom": 0, "magnetic_order": "ferromagnetic", "kind_of_order_is_decided_in_this_method": false}, "notes_on_the_results": {"notes": ["The hybrid's run starts from a semilocal one with whole bands filled, and that did not reach self-consistency, as can happen where it has no gap.", "The remaining notes are on the crystal's structure and ground state.", "The magnetic order is undecided, since the runs disagree on how the lowest states rank."]}, "run_times": {"this_calculation": ["HSE06 single point (36 atoms, 9 k-points, spin-polarised): 3.3 h on 16 vCPUs (Intel Xeon).", "HSE06 DFPT permittivity and Born charges with their ground state, with its SCF unconverged, 2 runs (36 atoms, 9 k-points, spin-polarised): 5.5 to 6.4 min each on 32 vCPUs (Intel Xeon).", "Together these used 59 vCPU-hours."]}}